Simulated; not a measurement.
{"formula": "HfZr2C3", "space_group": "C2/m", "property": "Bader charges", "method": {"name": "r²SCAN, with Bader's analysis of the density", "program": "our DFT code", "known_error": "In our tests on over 100 crystals, our DFT code's and VASP's mean charges of an element differed by 0.01 e in the median, and by about 0.3 e at most, in perchlorates, where our DFT code's match a calculation with all the electrons."}, "notes": ["A Bader charge is not an oxidation state: in a salt it's usually smaller, and in an alloy it also counts how the atoms share the space.", "Our own script averages the atoms' charges, and gives any maximum of the density on a bond between two like atoms of a non-metal or metalloid to those atoms.", "Electrons between the atoms, as in an electride, count as an atom's unless the density has a maximum there.", "The values leave out spin–orbit coupling."], "values": {"mean_charges_e": {"Hf": 2.05, "Zr": 2.01, "C": -2.02}, "mean_basin_volumes_Å3": {"Hf": 11.3, "Zr": 11.4, "C": 14.4}}, "structure": {"cell": {"a": 5.742, "b": 9.943, "c": 5.743, "beta": 109.49}, "sites": [["Hf", "4g", 0, 0.3333, 0], ["Zr", "2a", 0, 0, 0], ["Zr", "2d", 0, 0.5, 0.5], ["Zr", "4h", 0, 0.1666, 0.5], ["C", "4i", 0.2528, 0, 0.7525], ["C", "8j", 0.2499, 0.3323, 0.7526]], "relaxed_in": "r²SCAN", "starting_structure": "a calculated one from the Alexandria database"}, "ground_state": {"method": "r²SCAN", "program": "our DFT code", "energy_above_hull_meV_per_atom": 3, "magnetic_order": "none"}, "run_times": {"this_property": ["Our DFT code, r²SCAN single point with Bader charges (12 atoms, 576 k-points): 13 s on 16 vCPUs (AMD EPYC)."]}}